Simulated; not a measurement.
{"formula": "Na2GePoO6", "space_group": "P-31c", "property": "relaxed structure and formation energy", "method": {"name": "r²SCAN", "program": "our DFT code", "known_error": "On oxides and halides in our tests, it missed measured formation enthalpies by 0.07 eV per atom and volumes by 1% on average."}, "notes": ["A learned potential took the relaxation's first steps, and DFT finished it. No distortion of lower symmetry was looked for, except any that an order of spins or orbitals brings, so the crystal may be unstable against one.", "The values with spin–orbit coupling rest on a further run, with no atom moved. All the others leave it out. In our tests on six compounds, our DFT code and VASP differed by 0.01 eV per atom on average in the coupling's effect on the formation energy.", "The hull is built from a list of measured and predicted phases of these elements, in the same method. Most of those were relaxed by a learned potential and then loosely by DFT, which in a few left the potential's cell as it was.", "Without spin–orbit coupling, which lowers free atoms of Tl, Pb, Bi and Po, the cohesive energy is too high.", "The density takes Po's mass number as 209.", "Nearly all the compounds of Po from which the hull is built are copies of like elements' compounds, so a missing competing phase is likelier than usual.", "Polonium has no stable isotope, so this crystal is radioactive."], "caution": "Some of these results are doubtful; see the notes after them.", "values": {"formation_energy_eV_per_atom": -1.478, "energy_above_hull_meV_per_atom": 21, "cohesive_energy_eV_per_atom": 4.0, "band_gap_eV": 1.9, "gap_is_direct": false, "least_direct_gap_eV": 1.98, "density_g_per_cm3": 5.53, "volume_Å3_per_atom": 12.72, "magnetic_order": "none", "formation_energy_with_spin_orbit_eV_per_atom": -1.406, "band_gap_with_spin_orbit_eV": 1.94, "least_direct_gap_with_spin_orbit_eV": 2.01, "dimensions_of_bonding": 3, "is_polar": false, "nearest_neighbours_Å": {"Ge–O": 1.91, "Po–O": 2.06, "Na–O": 2.31}, "neighbours": {"Na": "6 O (3 at 2.31 and 3 at 2.49 Å) [NaO₆ octahedron, angles 65 to 98°]", "Ge": "6 O at 1.91 Å [GeO₆ octahedron, angles 84 to 99°]", "Po": "6 O at 2.06 Å [PoO₆ octahedron, angles 76 to 99°]", "O": "1 Ge at 1.91 Å, 1 Po at 2.06 Å (Ge–O–Po 100°) and 2 Na at 2.31 and 2.49 Å"}, "shortest_distances_of_other_pairs_Å": {"Ge–Po": 3.04, "Na–Ge": 3.07, "Na–Na": 3.15, "Na–Po": 3.77}, "lowest_mixture_of_other_formulas": [{"formula": "Na2GeO3", "space_group": "Cmc2_1", "share_of_atoms": 0.6, "formation_energy_eV_per_atom": -1.948, "structure_is_from": "the Materials Project"}, {"formula": "PoO2", "space_group": "Pbca", "share_of_atoms": 0.3, "formation_energy_eV_per_atom": -1.09, "structure_is_by_analogy": true}, {"formula": "O2", "space_group": "C2/m", "share_of_atoms": 0.1, "formation_energy_eV_per_atom": -0.028, "structure_is_from": "the Materials Project"}], "energy_above_that_mixture_meV_per_atom": 21}, "structure": {"cell": {"a": 5.26, "c": 10.617}, "sites": [["Na", "4f", "1/3", "2/3", 0.5391], ["Ge", "2c", "1/3", "2/3", 0.25], ["Po", "2a", 0, 0, 0.25], ["O", "12i", 0.0603, 0.355, 0.1449]], "relaxed_in": "r²SCAN", "before_relaxation": {"source": "a guess, made by putting other elements into another crystal's structure, with its cell estimated from like compounds, by learned potentials and a fit to DFT's volumes", "space_group": "P-31c", "cell": {"a": 5.273, "c": 10.687}, "sites": [["Na", "4f", "1/3", "2/3", 0.5399], ["Ge", "2c", "1/3", "2/3", 0.25], ["Po", "2a", 0, 0, 0.25], ["O", "12i", 0.0618, 0.3575, 0.1459]]}}, "notes_on_the_results": {"notes": ["Through its 6 O, Na shares a face with 1 Ge, edges with 3 Na, and corners with 3 Ge and 6 Po. Through its 6 O, Ge shares faces with 2 Na, edges with 3 Po, and corners with 6 Na. Through its 6 O, Po shares edges with 3 Ge, and corners with 12 Na.", "The formation energy is relative to bcc Na, diamond Ge, simple cubic Po and O₂ molecules.", "The PoO₂ in the mixture lies 73 meV per atom below a measured form, which is in space group Fm-3m (COD 1534201).", "Another structure of this formula, one built by analogy with a form of Na₂GeTeO₆, in space group R3, lies 15 meV per atom above the crystal.", "The relaxed crystal is itself among the listed phases, one built by analogy with a form of Na₂GeTeO₆.", "No moments survive from a start with parallel spins.", "The band gap is indirect, from a point near k = (0.57, −0.14, 0.25) to Γ. The least direct gap lies at Γ. Here k is in the reciprocal axes of the conventional cell.", "Spin–orbit coupling narrows the gap in r²SCAN little, if at all. In our tests on such compounds of Pb, Bi or Po, that gap was typically 20 to 30% narrower than HSE06's, which may itself be too wide."]}, "run_times": {"relaxation_and_ground_state": ["The learned potential PET-MAD, first guess at the structure, which DFT may not use (20 atoms): 10 s on 4 vCPUs (AMD EPYC).", "Our DFT code, r²SCAN single point, 3 runs (20 atoms): from 10 s (32 k-points) to 40 s (48 k-points, spin-polarised) on 4 vCPUs (Intel Xeon), summing to 81 s.", "Our DFT code, r²SCAN relaxation (20 atoms, 48 k-points, 9 steps): 1.9 min on 4 vCPUs (Intel Xeon).", "Our DFT code, r²SCAN single point with band energies, 2 runs (20 atoms, 48 k-points): 32 s (bands at 24 k-points) and 33 s (bands at 36 k-points) on 4 vCPUs (Intel Xeon).", "Our DFT code, r²SCAN+SOC single point with band energies (20 atoms, 32 k-points, bands at 9 k-points): 22 s on 16 vCPUs (AMD EPYC).", "Together these used 24 vCPU-minutes."]}}